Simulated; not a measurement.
{"formula": "Er5Ga3", "space_group": "P6_3/mcm", "property": "relaxed structure and formation energy", "method": {"name": "r²SCAN", "program": "our DFT code", "known_error": "On compounds of trivalent lanthanides with 4f in the core in our tests, it missed measured volumes by 1.5% and five formation enthalpies by 0.1 eV per atom on average. Its competing phases and elements may have used one too. Put on one zero, their energies agreed within 0.13 meV per atom in nine of ten, but about one magnetic run in fifty ended in another state."}, "notes": ["A learned potential took the relaxation's first steps, and DFT finished it. No distortion of lower symmetry was looked for, except any that an order of spins or orbitals brings, so the crystal may be unstable against one.", "The hull is built from a list of measured and predicted phases of these elements, in the same method. Most of those were relaxed by a learned potential and then loosely by DFT, which in a few left the potential's cell as it was.", "The states at the Fermi level are averaged over about 0.1 eV.", "A label such as Er1 counts that element's sites, in the structure's order.", "A real form can lie above another if it is made at high pressure or temperature. DFT can also misrank two forms, as r²SCAN puts rutile above anatase, and hcp Co above bcc.", "Er is calculated as trivalent, with its 4f electrons held in the core, so their moment and levels are left out. Its PAW file is pslibrary's, regenerated with an added f projector that was set by agreement with VASP."], "caution": "Some of these results are doubtful; see the notes after them.", "structure": {"cell": {"a": 8.491, "c": 6.454}, "sites": [["Er", "4d", "1/3", "2/3", 0], ["Er", "6g", 0.2538, 0, 0.25], ["Ga", "6g", 0.6068, 0, 0.25]], "relaxed_in": "r²SCAN", "before_relaxation": {"source": "a measured one from the Crystallography Open Database", "space_group": "P6_3/mcm", "cell": {"a": 8.495, "c": 6.389}, "sites": [["Er", "4d", "1/3", "2/3", 0], ["Er", "6g", 0.235, 0, 0.25], ["Ga", "6g", 0.595, 0, 0.25]]}}, "values": {"formation_energy_eV_per_atom": -0.566, "energy_above_hull_meV_per_atom": 32, "band_gap_eV": 0.0, "states_at_fermi_level_per_eV_per_atom": 0.91, "unenhanced_sommerfeld_coefficient_mJ_per_K2_per_mol_of_atoms": 2.15, "density_g_per_cm3": 8.62, "volume_Å3_per_atom": 25.19, "magnetic_order_without_4f_moments": "ferromagnetic", "kind_of_order_is_decided_in_this_method": false, "net_moment_without_4f_moments_μB_per_formula_unit": 0.83, "dimensions_of_bonding": 3, "is_polar": false, "nearest_neighbours_Å": {"Er–Ga": 2.93}, "neighbours": {"Er1": "6 Ga at 3.07 Å and 8 Er (2 at 3.23 and 6 at 3.60 Å)", "Er2": "5 Ga (2 at 2.93, 1 at 3.00 and 2 at 3.44 Å) and 6 Er (4 at 3.60 and 2 at 3.73 Å)", "Ga": "9 Er at 2.93 to 3.44 Å"}, "shortest_distances_of_other_pairs_Å": {"Ga–Ga": 3.7}, "lowest_mixture_of_other_formulas": [{"formula": "Er3Ga2", "space_group": "I4/mcm", "share_of_atoms": 0.938, "formation_energy_eV_per_atom": -0.638, "structure_is_from": "the Materials Project"}, {"formula": "Er", "share_of_atoms": 0.062}], "energy_above_that_mixture_meV_per_atom": 32}, "measured": ["Measured at an unlisted temperature: a = 8.495 Å and c = 6.389 Å (Palenzona and Franceschi, Journal of the Less-Common Metals 14, 47, 1968; COD 1525047). The relaxed volume is 0.9% larger. In the measured cell, the relaxed fractional coordinates put every atom within 0.16 Å of its measured place.", "Measured: volume 24.96 Å³/atom (diffraction)."], "notes_on_the_results": {"notes": ["Its only moments lie outside the 4f shells of Er. The real crystal's order would be set by the 4f moments, which are left out.", "The formation energy is relative to hcp Er (with weak ferromagnetic 5d moments in r²SCAN; another order or stacking of that metal may lie slightly lower) and α-Ga.", "Another structure of this formula, one built by analogy with a form of Ho₅Ga₃, in space group P4/ncc, lies 20 meV per atom below the crystal. That structure has a formation energy of −0.587 eV per atom and 24.6 Å³ per atom, and is listed with 32 atoms in its primitive cell. On its own mesh of k-points, that structure's gap is zero in r²SCAN.", "The relaxed crystal is itself among the listed phases, one from the Materials Project, and the Materials Project or the COD lists a sample in its space group.", "Formation energies here have false steps from one lanthanide to the next. The energy above the hull mostly cancels these steps. These calculations overstate the lanthanides' contraction. In our r²SCAN tests against measured cells, insulators' volumes were typically 2% too large with Pr or Nd and 1 to 2% too small with Dy to Tm, against 0.5% too large with Y, La or Lu.", "The magnetic order is undecided, since a rougher run with opposed spins, which are slight within the atomic spheres, ended near or below parallel spins and wasn't followed up. DFT often gives a metal weak moments, outside its 4f shells, that the real one lacks, so this one's may not be real.", "Its lanthanide's own metal may have a lower magnetic order or stacking than we have counted, which could raise the energy above the hull slightly."]}, "run_times": {"relaxation_and_ground_state": ["The learned potential PET-OMat, first guess at the structure, which DFT may not use (16 atoms): 9 s on 4 vCPUs (AMD EPYC).", "Our DFT code, r²SCAN single point, 3 runs (16 atoms): from 21 s (150 k-points, light settings) to 47 s (288 k-points) on 4 vCPUs (AMD EPYC), summing to 1.7 min.", "Our DFT code, r²SCAN single point, 7 runs (spin-polarised): from 9 s to 3.5 min (both of those: 16 atoms, 150 k-points, light settings) on 16 vCPUs (AMD EPYC), summing to 7.3 min.", "Our DFT code, r²SCAN relaxation, 2 runs (16 atoms): 25 s (288 k-points, 6 steps) and 44 s (150 k-points, spin-polarised, 7 steps) on 16 vCPUs (AMD EPYC).", "Our DFT code, r²SCAN single point, 2 runs (16 atoms, 150 k-points, spin-polarised, light settings): 1.8 to 2.0 min each on 16 vCPUs (AMD EPYC).", "Our DFT code, r²SCAN single point with band energies (16 atoms, 288 k-points, bands at 68 k-points, spin-polarised): 46 s on 16 vCPUs (AMD EPYC).", "Together these used 3.6 vCPU-hours."]}}